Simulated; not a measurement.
{"formula": "Pd5CuAl2", "space_group": "Pbam", "property": "relaxed structure and formation energy", "method": {"name": "r²SCAN", "program": "dft", "known_error": "On alloys and other crystals with few anions or none in our tests, it missed measured formation enthalpies by 0.05 eV per atom and volumes by 1.5% on average. Its competing phases and elements may have used any of our builds. Put on one zero, their energies agreed within 0.13 meV per atom in nine of ten, but about one magnetic run in fifty ended in another state."}, "notes": ["A learned potential took the relaxation's first steps, and DFT finished it. No distortion of lower symmetry was looked for, except any that an order of spins or orbitals brings, so the crystal may be unstable against one.", "The hull is built from a list of measured and predicted phases of these elements, in the same method. Most of those were relaxed by a learned potential and then loosely by DFT, which in a few left the potential's cell as it was.", "In our tests the cohesive energies of 22 transition metals missed by 0.4 eV per atom on average, and a compound carries its elements' errors in proportion.", "The states at the Fermi level are averaged over about 0.1 eV.", "A label such as Pd1 counts that element's sites, in the structure's order.", "The formation energy is relative to fcc Pd (ferromagnetic in r²SCAN, unlike the real metal; the moments lower that metal by about 10 meV per Pd atom), fcc Cu and fcc Al.", "Our list of phases has no other structure of this formula, so none was compared."], "structure": {"cell": {"a": 5.34, "b": 10.487, "c": 4.014}, "sites": [["Pd", "2a", 0, 0, 0], ["Pd", "4g", 0.0944, 0.2641, 0], ["Pd", "4h", 0.1947, 0.6119, 0.5], ["Cu", "2c", 0, 0.5, 0], ["Al", "4h", 0.1832, 0.8661, 0.5]], "relaxed_in": "r²SCAN", "before_relaxation": {"source": "a calculated one from the Alexandria database", "space_group": "Pbam", "cell": {"a": 5.404, "b": 10.622, "c": 4.043}, "sites": [["Pd", "2a", 0, 0, 0], ["Pd", "4g", 0.0875, 0.2631, 0], ["Pd", "4h", 0.1982, 0.6119, 0.5], ["Cu", "2c", 0, 0.5, 0], ["Al", "4h", 0.1866, 0.8655, 0.5]]}}, "values": {"formation_energy_eV_per_atom": -0.642, "energy_above_hull_meV_per_atom": 25, "cohesive_energy_eV_per_atom": 4.59, "band_gap_eV": 0.0, "states_at_fermi_level_per_eV_per_atom": 0.27, "unenhanced_sommerfeld_coefficient_mJ_per_K2_per_mol_of_atoms": 0.63, "density_g_per_cm3": 9.6, "volume_Å3_per_atom": 14.05, "magnetic_order": "none", "dimensions_of_bonding": 3, "is_polar": false, "nearest_neighbours_Å": {"Pd–Cu": 2.52, "Pd–Al": 2.57}, "neighbours": {"Pd1": "4 Al at 2.64 Å, 2 Cu at 2.67 Å and 6 Pd (2 at 2.82 and 4 at 2.84 Å) [cuboctahedron]", "Pd2": "1 Cu at 2.52 Å, 4 Al (2 at 2.57 and 2 at 2.84 Å) and 7 Pd at 2.69 to 2.85 Å [cuboctahedron]", "Pd3": "2 Cu at 2.55 Å, 4 Al at 2.62 to 2.74 Å and 6 Pd (2 at 2.80, 2 at 2.84 and 2 at 2.85 Å)", "Cu": "8 Pd (2 at 2.52, 4 at 2.55 and 2 at 2.67 Å) and 4 Al at 2.98 Å [distorted cuboctahedron]", "Al": "10 Pd at 2.57 to 2.84 Å and 2 Cu at 2.98 Å"}, "shortest_distances_of_other_pairs_Å": {"Al–Al": 3.42}, "lowest_mixture_of_other_formulas": [{"formula": "Pd2Al", "space_group": "Pnma", "share_of_atoms": 0.469, "formation_energy_eV_per_atom": -0.828, "structure_is_from": "the Materials Project"}, {"formula": "Pd6CuAl2", "space_group": "Fmmm", "share_of_atoms": 0.281, "formation_energy_eV_per_atom": -0.614, "structure_is_from": "Alexandria"}, {"formula": "Pd4Cu3Al", "space_group": "I4/mmm", "share_of_atoms": 0.25, "formation_energy_eV_per_atom": -0.424, "structure_is_from": "Alexandria"}], "energy_above_that_mixture_meV_per_atom": 25}, "notes_on_the_results": {"notes": ["No lower state came from starting with parallel spins.", "Its electrons could fill whole bands, but these overlap the next by at least 1.58 eV."]}, "run_times": {"relaxation_and_ground_state": ["The learned potential PET-MAD, first guess at the structure, which DFT may not use (16 atoms): 16 s on 4 vCPUs (AMD EPYC).", "r²SCAN single point, 2 runs (16 atoms): 26 s (48 k-points, spin-polarised) and 64 s (168 k-points, light settings) on 4 vCPUs (Intel Xeon).", "r²SCAN single point, 3 runs (16 atoms): from 13 s to 21 s (both of those: 168 k-points, spin-polarised, light settings) on 16 vCPUs (Intel Xeon), summing to 53 s.", "r²SCAN relaxation (16 atoms, 180 k-points, 6 steps): 21 s on 16 vCPUs (Intel Xeon).", "r²SCAN single point with band energies (16 atoms, 192 k-points, bands at 198 k-points): 20 s on 16 vCPUs (Intel Xeon).", "Together these used 32 vCPU-minutes."]}}